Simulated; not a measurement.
{"formula": "Bi2Se3", "space_group": "R-3m", "property": "relaxed structure and ground state", "method": {"name": "rVV10", "program": "VASP 6.6.1", "in_general": "The crystal is relaxed with density functional theory in VASP, a plane-wave PAW code, using rVV10, a nonlocal van der Waals functional, with spin. DFT starts from a learned potential's guess (PET-MAD or PET-OMat) where that lies near the starting structure, and from the starting structure too where the guess goes far. A few collinear magnetic orders are tried wherever a moment survives, and the relaxation keeps the starting symmetry unless such an order lowers it. All this is at 0 K, for perfectly ordered crystals, without zero-point energy, spin–orbit coupling or a Hubbard U. VASP gives the energies, forces and stresses, and our own optimiser moves the atoms and the cell, with the stress corrected for the finite cutoff.", "caveats": ["Spin–orbit coupling, which is left out, may narrow or close this gap. In our tests on 266 insulators with bismuth, pooled over methods from PBE and r²SCAN to hybrids and G₀W₀, it took 0.45 eV off the gap in the median, and up to 1.7."]}, "values": {"volume_Å3_per_atom": 30.12, "density_g_per_cm3": 7.22, "formation_energy_eV_per_atom": -0.379, "band_gap_eV": 0.12, "least_direct_gap_eV": 0.12, "magnetic_order": "none"}, "structure": {"cell": {"a": 4.238, "c": 29.048}, "sites": [["Bi", "6c", 0, 0, 0.4009], ["Se", "3a", 0, 0, 0], ["Se", "6c", 0, 0, 0.2112]], "relaxed_in": "rVV10", "starting_structure": "a measured one from the Crystallography Open Database", "before_relaxation": {"space_group": "R-3m", "cell": {"a": 4.143, "c": 28.636}, "sites": [["Bi", "6c", 0, 0, 0.4008], ["Se", "3a", 0, 0, 0], ["Se", "6c", 0, 0, 0.2117]]}}, "measured": ["Measured at an unlisted temperature: a = 4.143 Å and c = 28.636 Å (Nakajima, Journal of Physics and Chemistry of Solids, 1963; COD 9011965). The relaxed volume is 6.1% larger. In the measured cell, the relaxed fractional coordinates put every atom within 0.02 Å of its measured place."], "notes_on_the_results": {"notes": ["Relaxed Bi₂Se₃: space group R-3m, 5 atoms in the primitive cell, 30.12 Å³ per atom, 7.22 g/cm³", "Neighbours: Bi has 6 Se (3 at 2.92 and 3 at 3.14 Å) [BiSe₆ octahedron, angles 85 to 93°]. Se1 has 6 Bi at 3.14 Å. Se2 has 3 Bi at 2.92 Å.", "The strongest bonds, judged by their lengths, form layers, and the shortest contact between those is Se–Se at 3.56 Å.", "Formation energy: −0.379 eV per atom, from rhombohedral Bi (space group R-3m) and trigonal Se (space group P3_121).", "Magnetism: no moments survive from a start with parallel spins.", "Band gap (rVV10): 0.12 eV, direct, at Γ. Spin–orbit coupling, which is left out, may narrow or close this gap. In our tests on 266 insulators with bismuth, pooled over methods from PBE and r²SCAN to hybrids and G₀W₀, it took 0.45 eV off the gap in the median, and up to 1.7."]}, "run_times": {"this_calculation": ["VASP, rVV10 single point (5 atoms, 49 k-points, spin-polarised, light settings): 34 s on 16 vCPUs (Intel Xeon).", "The learned potential PET-OMat, finite-difference Hessian to precondition DFT's relaxation, 2 runs (5 atoms): 8 to 9 s each on 4 vCPUs (Intel Xeon).", "VASP, rVV10 relaxation, 2 runs (5 atoms): 93 s (144 k-points, 3 steps) and 1.9 min (100 k-points, 5 steps) on 16 vCPUs (AMD EPYC).", "VASP, rVV10 single point with band energies (5 atoms, 144 k-points, bands at 106 k-points): 72 s on 16 vCPUs (Intel Xeon).", "Together these used 84 vCPU-minutes."]}}